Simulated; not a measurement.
{"film": "amorphous In–Ga–Zn oxide (In:Ga:Zn = 2:3:1)", "defect": "an oxygen vacancy", "method": "Plane-wave PAW DFT in VASP 6.6.1, with the potentials In_d, Ga_d_GW, Zn, O and H, at 450 eV, in a periodic amorphous cell of about 72 metal atoms, made self-consistent at the one k-point (¼, ¼, ¼). Each run begins with a rough one in PBEsol, which in a charged cell gives a BRMIX warning, as it starts from neutral atoms. Every run is a single point at a structure that r²SCAN relaxed in our DFT code, in a cell that a learned potential had quenched. A defect's structure is a minimum from a search about one site. It needn't be the lowest there, nor its charge the stable one. The cell has one defect for about 100 O, and a uniform background cancels any charge. Its O are matched to the perfect film's by the least movement, which also names any vacant site, and a distance from the defect is from the nearest of that site and its H. r²SCAN and LAK are meta-GGAs, and HSE06 is a screened hybrid. A shift is a core electron's binding energy, as XPS sees it, less its element's mean in the perfect cell. An initial-state shift has no hole, and is that of the depth of r²SCAN's 1s level, for the metals too. A shift with the hole comes from the cost in total energy of taking an electron from one atom's O 1s, In 3d, Ga 2p or Zn 2p shell and out of the cell, while the valence electrons relax, without spin, and the atoms and the other core electrons are held. That cost less the 1s level's depth is set against its mean over eight O, or two atoms of that metal, drawn at random from the perfect cell, and the difference is added to the initial-state shift. A defect's cell is aligned with the perfect one on the levels of the half of the atoms that lie furthest from the defect. The atoms described are any hydroxyl's O, the nearest metal to any H on metal and, where electrons are trapped, the nearby metal or pair of metals whose spheres gain most s electrons in r²SCAN. Beside an H, those must also match the metals that hold the electrons in our DFT code. If that leaves no O or no metal, the most changed one is added, which is that within 4 Å whose 1s level the defect moves most, up or down. In, Ga and Zn count as bonded to O within 2.65, 2.35 and 2.5 Å, and to H within 2.45, 2.2 and 2.25, and H to O within 1.3.", "film's_making": "The film is modelled by 8 cubic, periodic and stoichiometric cells of 174 atoms, with no surface and no hydrogen of their own. A learned potential cooled each from a melt, at 10 K/ps from 1,900 to 700 K, at no pressure. r²SCAN relaxed the cells to zero pressure, though a cube keeps a shear stress of about 1 GPa, and aged them: it put a vacancy (neutral, and +2) or a proton at each O, or a hydride beside each metal atom, relaxed, undid that and relaxed again, and kept any form that was over 0.04 eV lower with no O–O or metal–metal bond. A wider search can still find lower ones. A sputtered or ALD film isn't made so, and its structure may differ.", "known_errors": "An initial-state shift can have the wrong sign beside a defect: in our first 450 or so defects, r²SCAN's hole added 0.4 to 1.0 eV at a hydroxyl, and took 0.3 to 1.0 eV from a metal with trapped electrons, 0.2 ± 0.1 from a hydride's metal and 0.1 ± 0.2 from an O beside a vacancy. Beside a charged defect that was alone, with no free carriers, the shifts would be roughly 0.2 eV higher for each positive charge and lower for each negative one, which can be 100% of them, and that isn't added. The few drawn atoms leave the zero of the shifts with a hole unsure by about 0.04 eV, or 8% of a shift of 0.5 eV. In five defects' cells, a cutoff of 600 eV or four k-points moved r²SCAN's shifts by at most 0.01 eV, or 2% of their mean size. Between gases, such shifts were within about 5% of those of PySCF with all electrons, though each metal had only two or three gases. No larger cell was tried, and no second code has repeated a film.", "lab_check": "Against hydroxyls' measured O 1s shifts in eight crystalline hydroxides and oxyhydroxides, r²SCAN's were 14% (0.16 eV) off on average, mostly too small, which passes our bar of 25%. LAK's and HSE06's were 12% off. In amorphous InGaZnO₄, ZnGa₂O₄ and ZnAl₂O₄, seven separations of O 1s from a metal's line, less the same in that metal's own oxide, were 92% (0.23 eV) off in r²SCAN, which misses that bar, though the sources themselves scatter by 0.1 to 0.3 eV. The shifts of metal–metal bonds in GaSe and InSe had the right sign and were 33% too small, but are too few for a test. No shift at a vacancy or a hydride was checked.", "series": "XPS shifts: oxygen vacancies in amorphous In–Ga–Zn oxide (In:Ga:Zn = 2:3:1)", "cell": {"name": "cell 6, site 72", "atoms_with_no_defect": "In24 Ga36 Zn12 O102", "side_Å": 13.13, "film's_density_g/cm³": 5.81}, "charge": "0", "metals_about_the_vacant_site_in_the_perfect_film": "InGa2", "atoms_within_4_Å_of_the_defect_or_described_below,_by_their_numbers_in_this_cell,_xyz_in_Å": "the vacant site: 0.00 0.00 0.00; Ga 54: -1.17 -0.74 0.74; Ga 46: -0.41 0.57 -1.43; In 16: 2.04 -0.94 0.63; O 85: 0.33 -1.58 1.80; O 116: -0.98 2.32 -1.16; O 78: 1.07 0.59 -2.58; O 151: 2.27 -1.42 -1.36; O 114: -2.29 -2.02 -0.07; O 149: -1.85 -0.06 -2.47; O 142: -2.43 -0.24 2.07; O 140: 3.23 0.81 0.26; Ga 47: -3.11 -0.84 -1.31; O 166: 1.53 3.19 -0.64; O 143: -3.49 0.80 -0.49; O 147: 0.35 1.06 3.46; O 159: 2.49 -0.31 2.74; Ga 42: 0.72 -0.79 3.63; In 15: 2.60 2.17 -2.05; Ga 32: 2.21 -1.00 -3.13", "atoms": [{"line": "O 1s of atom 151", "is": "the most changed O within 4 Å", "neighbours_(and_how_many_O_each_metal_has)": "Ga at 1.82 Å (5 O), Ga at 1.86 Å (5 O), In at 2.07 Å (5 O)", "from_the_defect_Å": 3.01, "in_the_perfect_film": "Ga at 1.81 Å (5 O), Ga at 1.83 Å (5 O), In at 2.09 Å (6 O)", "moved_from_there_Å": 0.15, "initial-state_shift_in_r²SCAN_eV": -0.46, "of_which_the_change_from_the_perfect_film_eV": 0.32, "shift_with_the_hole_eV": {"r²SCAN": -0.32, "LAK": -0.36, "HSE06": -0.33}}, {"line": "Ga 2p of atom 54", "is": "a metal with a share of the trapped electrons", "neighbours": "O at 1.88, 1.90 and 2.01 Å; nearest metal Ga at 2.64 Å", "from_the_defect_Å": 1.57, "in_the_perfect_film": "O at 1.84, 1.84, 1.84 and 1.92 Å; nearest metal Ga at 2.93 Å", "moved_from_there_Å": 0.34, "s_electrons_gained_in_r²SCAN": 0.09, "initial-state_shift_in_r²SCAN_eV": 0.58, "of_which_the_change_from_the_perfect_film_eV": 0.15, "shift_with_the_hole_eV": {"r²SCAN": 0.1, "LAK": 0.12, "HSE06": 0.09}}, {"line": "Ga 2p of atom 46", "is": "a metal with a share of the trapped electrons", "neighbours": "O at 1.87, 1.87 and 1.89 Å; nearest metal Ga at 2.64 Å", "from_the_defect_Å": 1.59, "in_the_perfect_film": "O at 1.83, 1.84, 1.85 and 1.85 Å; nearest metal Ga at 3.14 Å", "moved_from_there_Å": 0.3, "s_electrons_gained_in_r²SCAN": 0.06, "initial-state_shift_in_r²SCAN_eV": 0.11, "of_which_the_change_from_the_perfect_film_eV": 0.33, "shift_with_the_hole_eV": {"r²SCAN": -0.35, "LAK": -0.39, "HSE06": -0.38}}], "other_atoms_within_4_Å": {"columns": "the atom (and its neighbours), its distance from the defect in Å, its initial-state shift in r²SCAN, and the change in that from the perfect film, in eV", "rows": ["In 16 (5 O, was 6 O) 2.33 0.56 0.41", "O 85 (InGa2Zn) 2.42 1.39 0.30", "O 116 (InGa2) 2.77 -0.26 -0.01", "O 78 (In2Ga2) 2.85 -0.13 0.01", "O 114 (InGa2) 3.05 0.10 -0.16", "O 149 (Ga3) 3.09 -0.12 -0.10", "O 142 (InGa2) 3.20 0.23 -0.14", "O 140 (In2Ga) 3.34 0.55 0.24", "Ga 47 (4 O) 3.48 0.06 -0.06", "O 166 (InGa2) 3.60 -0.21 0.01", "O 143 (InGa2) 3.62 -0.30 -0.07", "O 147 (InGa2) 3.64 0.22 0.08", "O 159 (In2Ga2) 3.72 0.62 0.17", "Ga 42 (5 O) 3.78 0.66 0.16", "In 15 (5 O) 3.96 -0.03 -0.02", "Ga 32 (5 O) 3.96 -0.27 0.14"]}, "initial-state_shifts_in_r²SCAN_of_the_cell's_101_O": {"mean_change_from_the_perfect_film_of_the_12_within_4_Å_eV": 0.06, "greatest_eV": {"here": 1.39, "at_the_same_sites_in_the_perfect_film": 1.09}, "number_over_+0.8_eV": {"here": 1, "at_the_same_sites_in_the_perfect_film": 1}}, "mean_seconds_for_one_hole_on_16_vCPUs,_with_the_last_two_starting_from_r²SCAN's_orbitals": {"the start in PBEsol": 256, "r²SCAN": 460, "LAK": 538, "HSE06": 3388}, "run_times": ["r²SCAN ground state, with core levels and field gradients, in VASP, 2 runs (173 to 174 atoms): 623 to 828 s each on 16 vCPUs (AMD EPYC, Intel Xeon).", "single points with a core hole in r²SCAN, then LAK, then HSE06, in VASP, 3 runs (173 atoms): 4,028 to 5,813 s each on 16 vCPUs (AMD EPYC, Intel Xeon).", "LAK ground state, with core levels and field gradients, in VASP (173 atoms): 838 s on 16 vCPUs (AMD EPYC).", "HSE06 ground state, with core levels and field gradients, in VASP (173 atoms): 4,890 s on 16 vCPUs (AMD EPYC)."]}